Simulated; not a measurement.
{"formula": "Ca3Pd2Ag", "space_group": "Cmmm", "property": "optical response and colour of a metal", "method": {"name": "r²SCAN", "program": "dft", "known_error": "In our tests on 21 metals, its reflectance near 633 nm missed the measured one by 4 percentage points in the median, but by 19 to 28 in copper, TiN and AuAl₂, and in an earlier test by 38 in VN."}, "notes": ["The spectrum is that of independent particles, without local fields or spin–orbit coupling. The free electrons' damping isn't calculated, but taken as 0.1 eV. The transitions between bands are smeared by 0.1 eV, and their lifetimes, which would smooth peaks and dips, are left out.", "A reflectance is a flat surface's at normal incidence, and the colour is that of its mirror reflection in daylight. They and ε are means over polarisations. The film is free-standing and has that mean ε, and the sunlight is AM1.5G. The sphere is far smaller than the wavelength, and a value for a range is a mean over photon energy.", "The lowest plasmon is taken as the first energy at which ε₁ rises through zero with an ε₂ under 2, or under 5 if that zero is sharp. The strongest peak of energy loss can lie far higher. Over 8 eV ε₁ often grazes zero, so the plasmon can be many eV wide, and another zero could have counted. Its energy hasn't been tested against measurement."], "values": {"unscreened_plasma_energy_of_free_electrons_eV": 4.95, "least_unscreened_plasma_energy_over_polarisations_eV": 4.76, "polarisation_of_plasmon_and_onset": "none, as they are those of the mean ε", "lowest_plasmon_eV": 9.96, "interband_onset_eV": null, "reflectance_percent": {"450 nm": 52, "550 nm": 70, "633 nm": 79, "650 nm": 79}, "permittivity_at_633_nm": {"ε1": -13, "ε2": 6.6}, "interband_ε2": {"0.5 eV": 26, "0.75 eV": 29, "1 eV": 38, "1.25 eV": 41, "1.5 eV": 20, "2 eV": 6.0, "3 eV": 4.4, "5 eV": 3.7}, "plasmonic_quality_−ε1/ε2_at_633_nm": 1.9, "colour_CIELAB": {"L*": 87, "a*": 1, "b*": 16, "C*": 16}, "sunlight_absorbed_by_an_opaque_piece_percent": 30, "daylight_through_a_10_nm_film_percent": 51, "width_of_hyperbolic_range_eV": 0.0, "absorption_of_a_small_sphere_in_water_um2_per_um3": {"400 to 700 nm": 41, "700 to 1350 nm": 3.4}, "mean_interband_ε2_from_800_to_2500_nm": 33}, "structure": {"cell": {"a": 5.052, "b": 15.083, "c": 3.565}, "sites": [["Ca", "2a", 0, 0, 0], ["Ca", "4i", 0, 0.3264, 0], ["Pd", "4j", 0, 0.1626, 0.5], ["Ag", "2c", 0.5, 0, 0.5]], "relaxed_in": "r²SCAN", "starting_structure": "a calculated one from the Alexandria database"}, "ground_state": {"method": "r²SCAN", "program": "dft", "energy_above_hull_meV_per_atom": 23, "magnetic_order": "none"}, "notes_on_the_results": {"notes": ["The free electrons' plasma energy is 4.95 eV (5.1 along a, 4.8 along b and 5.0 along c). The mean ε₁ first rises through zero at 4.26 eV, but with an ε₂ of 2.8 that is too damped to count as a plasmon. With such a loss a zero counts only if its width is under a fifth of its energy, and this one's width is 2.13 eV. The lowest zero that is sharp, or has little loss, is the plasmon at 9.96 eV.", "Up to 8 eV, the mean ε₂ of the transitions between bands has local peaks of 46 at 1.2 eV and 5.2 at 6.0 eV. It is already over 1 at 0.3 eV, the lowest energy that is looked at, so no onset is given. A clear window, in which it stays under 1 just above the plasmon, is looked for only where the plasmon lies under 5 eV.", "At 633 nm, depending on the polarisation, it reflects 78% along a, 77% along b and 81% along c, a contrast of 4 points.", "Between 0.5 and 5 eV, a small sphere of it in water absorbs with its most prominent peak at 3.64 eV, where its cross-section for each volume is 81 μm² per μm³ and ε is −1.5 + 3.6i. The sphere's plasmon needs ε₁ near −3.5 and a small ε₂.", "From 0.90 eV to 1.12 eV, ε₁ is negative for one polarisation and positive for another, and that is the widest of several such stretches. But to count as hyperbolic it has to be larger in size than ε₂ in both, and no such range is 0.05 eV wide. Within that stretch it comes nearest at 1.00 eV, where ε is 11 + 35i along a, 7.6 + 37i along b and −29 + 49i along c."]}, "run_times": {"this_property": ["r²SCAN single point with independent-particle optics (6 atoms, 432 k-points, 216-point k-mesh for the optics, 108 bands, k·p interpolation between the k-points): 60 s on 4 vCPUs (AMD EPYC)."]}}